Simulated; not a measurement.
{"formula": "K3TaCl2F6", "space_group": "P-3m1", "property": "refractive index and optical absorption", "method": {"name": "r²SCAN by independent particles, moved to HSE06's gap, without excitons, local fields, phonons or spin–orbit coupling", "program": "dft", "known_error": "In our tests on 54 crystals with direct gaps over 1.2 eV, it missed the refractive index measured below the gap by 3% on average, while Abbe numbers were about a quarter too high, and absorption near the edge was often only half the measured."}, "notes": ["The onsets share the error of HSE06's gap. We have no test on such crystals, and in our tests on other compounds of early transition metals HSE06 was usually wider than the measured gap, mostly an edge of absorption, by 0.4 to 1.0 eV.", "The remaining notes are on the crystal's structure and ground state.", "The gap of a halide in r²SCAN is typically 25 to 35% too narrow, by our tests.", "With spin–orbit coupling a gap in r²SCAN is usually too narrow, so it needn't be nearer the real one than the gap without."], "caution": "Some of these results are doubtful; see the notes after them.", "values": {"refractive_index_at_long_wavelengths": 1.53, "electronic_permittivity": 2.33, "refractive_index_at_589_nm": 1.54, "birefringence_at_long_wavelengths": 0.007, "birefringence_at_589_nm": 0.007, "abbe_number": 56, "onset_of_direct_absorption_at_1_per_μm_eV": 5.33, "onset_above_band_gap_eV": 0.01, "onset_of_direct_absorption_at_10_per_μm_eV": 8.13, "direct_absorption_at_589_nm_per_μm": 0, "efficiency_of_an_ideal_solar_cell_0.5_μm_thick_by_direct_absorption_percent": 0.0}, "structure": {"cell": {"a": 7.927, "c": 4.422}, "sites": [["K", "3e", 0.5, 0, 0], ["Ta", "1b", 0, 0, 0.5], ["Cl", "2d", "1/3", "2/3", 0.4714], ["F", "6i", 0.1144, 0.8856, 0.7452]], "relaxed_in": "r²SCAN", "starting_structure": "a calculated one from the Alexandria database"}, "ground_state": {"method": "r²SCAN", "program": "dft", "energy_above_hull_meV_per_atom": 31, "magnetic_order": "none"}, "notes_on_the_results": {"notes": ["Every transition is moved up by 1.01 eV, which makes the least direct gap 5.32 eV, as in HSE06. That is also its band gap.", "The transition across r²SCAN's least direct gap, at Γ, is weak: its Kane energy 2|p|²/m is 0.12 eV, as a mean over polarisations (0.18 across c and 0.00 along c). That is summed over the 2 transitions within about 0.03 eV of the lowest. The first transition at that point whose mean Kane energy is 1 eV or more lies 1.76 eV higher.", "Some polarisation reaches 1 per μm at 5.32 eV, but from 5.98 to 7.09 eV none does, and only at 7.19 eV do they all. By axis, it is first reached at 5.32 eV across c and 7.19 eV along c. In between, the strongest absorption falls back to 0.00 per μm, at 6.52 eV.", "Up to 12 eV, the mean ε₂, smoothed by 0.1 eV, has peaks of 0.34 at 5.6 eV, 4.6 at 9.0 eV and 2.6 at 9.7 eV.", "Spin–orbit coupling, which is left out, narrows the least direct gap by 0.14 eV, and may move the onsets by as much.", "A weaker band lies below the main absorption, and the onset at 1 per μm may be either's.", "The remaining notes are on the crystal's structure and ground state.", "The crystal's relaxation began in space group C2/m with 12 atoms in the primitive cell, and ended within 0.03 Å of the higher symmetry of space group P-3m1."]}, "run_times": {"this_property": ["HSE06 single point with band energies (12 atoms, 36 k-points, bands at 4 k-points): 11 s on 16 vCPUs (AMD EPYC).", "r²SCAN single point with independent-particle optics (12 atoms, 64 k-points, 100 bands, k·p interpolation between the k-points): 41 s on 4 vCPUs (AMD EPYC).", "r²SCAN single point with independent-particle optics (12 atoms, 64 k-points, 1 k-point for the optics, 30 empty bands): 14 s on 4 vCPUs (AMD EPYC).", "Together these used 6.6 vCPU-minutes."]}}